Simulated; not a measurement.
{"material": "amorphous Sm₀.₉Sr₀.₁O₀.₈₈N₀.₃₈ on GaN", "family": "amorphous insulators on GaN and silicon carbide", "design": {"channel": "GaN", "host": "Sm", "guest": "Sr", "share": 0.1, "nitrogen": 0.3}, "what": "one periodic stack of partly crystallised Sm₀.₉Sr₀.₁O₀.₈₈N₀.₃₈ and GaN(0001), with two interfaces", "formula": "Ga120Sm42Sr5H18N140O47", "method": "Quenched from the melt with the learned potential PET-MAD, and partly relaxed in r²SCAN (our DFT code) with the channel's inner planes held. The barriers use this stack's line-up, HSE06 edges for the channel, and dielectric-dependent PBE0 edges for the vibrating glass. The channel is two mirrored halves, whose backs are capped with hydrogen and face each other across a gap.", "check_against_measurements": {"summary": "Barriers for holes were compared with 18 photoemission values from three groups, mostly of simple oxides on GaN. A change of insulator within one group's values was 0.63 eV off, against 1.03 eV for predicting no change, but among the metal oxides alone it was hardly better than predicting no change. Barriers for electrons failed the same check (1.6 eV off, no better than no change), and oxynitrides, the interface's own dipole and the other properties are unchecked.", "properties": {"barrier for holes": {"bar": "missed, with an error in a change of 0.63 eV, where 0.5 was allowed and predicting no change gives 1.03", "least_change_taken_as_resolved": "0.65 eV"}}, "failed": {"barrier for electrons": "an error in a change of 1.63 eV, against a bar of 0.50 and 1.60 for predicting no change"}}, "known_limit": "Against 12 measured cases on GaN and SiC, ten of this method's conduction edges were within about 0.8 eV, as often high as low. MgO's was about 3 eV too low, and that of an oxide of Al and Ti 1.5 eV too high. So a change in the barrier for electrons between insulators was no better than predicting none. Where our DFT code holds a lanthanide's 4f shell in the core, it uses pslibrary's PAW files with an added f projector. That projector was set by agreement with VASP, so a repeat in VASP isn't wholly independent.", "caveats": ["The learned potential treated Sm as Y. DFT has Sm with its 4f shell in the core, so the edges leave out any 4f levels.", "By our own rule, a cell is partly crystallised if its cations' strongest Bragg peak is over half a perfect crystal's. Glassy ones have 0.15 to 0.4 of it, and some lie between.", "The hybrid's gaps of these glasses can miss those of real films by about 2 eV either way. Silica's is 9.9 eV against a measured 8.9 (Afanas'ev and Stesmans, 2000), and MgO's barriers on GaN are 2.3 eV for holes and 0.1 for electrons, against a measured 1.2 and 2.8 (Supardan and colleagues, 2019)."], "caution": "Some of these results are doubtful; see the notes after them.", "quench_ps": 13.8, "partly_crystallised": true, "strongest_bragg_peak_of_the_cations": 0.743, "barriers_ev": {"electrons": 1.015, "holes": -1.031}, "r2scan_gap_at_one_k_point_ev": 1.001, "largest_force_left_ev_angstrom": 0.16, "structure_from_learned_potential": {"lattice_angstrom": [[9.567, 5.524, 0.0], [-9.567, 5.524, 0.0], [0.0, 0.0, 47.844]], "sites_fractional": [["Ga", 0.0127, 0.5209, 0.5876], ["Ga", 0.1426, 0.7995, 0.5871], ["Ga", 0.0038, 0.9985, 0.5885], ["Ga", 0.1671, 0.3387, 0.5792], ["Ga", 0.3398, 0.6682, 0.5861], ["Ga", 0.3349, 0.1664, 0.577], ["Ga", 0.4998, 0.4978, 0.5865], ["Ga", 0.6726, 0.8393, 0.5876], ["Ga", 0.4973, 0.9991, 0.5868], ["Ga", 0.6747, 0.3307, 0.5875], ["Ga", 0.8263, 0.6597, 0.5887], ["Ga", 0.8496, 0.1767, 0.5913], ["N", 0.1796, 0.6664, 0.5695], ["N", 0.3203, 0.9896, 0.575], ["N", 0.1669, 0.1691, 0.573], ["N", 0.3371, 0.4999, 0.5718], ["N", 0.5051, 0.8367, 0.5734], ["N", 0.5051, 0.3322, 0.5728], ["N", 0.6641, 0.6668, 0.5738], ["N", 0.8417, 0.0052, 0.5744], ["N", 0.671, 0.1636, 0.5743], ["N", 0.8353, 0.5001, 0.5733], ["N", 0.9934, 0.828, 0.5737], ["N", 0.0033, 0.3452, 0.5735], ["Ga", 0.1678, 0.666, 0.5306], ["Ga", 0.3316, 0.9947, 0.5318], ["Ga", 0.1638, 0.1651, 0.5304], ["Ga", 0.3355, 0.5023, 0.531], ["Ga", 0.5012, 0.8335, 0.5325], ["Ga", 0.5042, 0.3364, 0.5312], ["Ga", 0.6677, 0.668, 0.5328], ["Ga", 0.8338, 0.0009, 0.5333], ["Ga", 0.6681, 0.1663, 0.5333], ["Ga", 0.834, 0.5008, 0.5326], ["Ga", 0.9985, 0.8321, 0.5328], ["Ga", 0.9971, 0.3347, 0.5319], ["N", 0.0, 0.5, 0.5188], ["N", 0.1667, 0.8333, 0.5188], ["N", 0.0, 0.0, 0.5188], ["N", 0.1667, 0.3333, 0.5188], ["N", 0.3333, 0.6667, 0.5188], ["N", 0.3333, 0.1667, 0.5188], ["N", 0.5, 0.5, 0.5188], ["N", 0.6667, 0.8333, 0.5188], ["N", 0.5, 0.0, 0.5188], ["N", 0.6667, 0.3333, 0.5188], ["N", 0.8333, 0.6667, 0.5188], ["N", 0.8333, 0.1667, 0.5188], ["Ga", 0.0, 0.5, 0.4779], ["Ga", 0.1667, 0.8333, 0.4779], ["Ga", 0.0, 0.0, 0.4779], ["Ga", 0.1667, 0.3333, 0.4779], ["Ga", 0.3333, 0.6667, 0.4779], ["Ga", 0.3333, 0.1667, 0.4779], ["Ga", 0.5, 0.5, 0.4779], ["Ga", 0.6667, 0.8333, 0.4779], ["Ga", 0.5, 0.0, 0.4779], ["Ga", 0.6667, 0.3333, 0.4779], ["Ga", 0.8333, 0.6667, 0.4779], ["Ga", 0.8333, 0.1667, 0.4779], ["N", 0.1667, 0.6667, 0.4645], ["N", 0.3333, 1.0, 0.4645], ["N", 0.1667, 0.1667, 0.4645], ["N", 0.3333, 0.5, 0.4645], ["N", 0.5, 0.8333, 0.4645], ["N", 0.5, 0.3333, 0.4645], ["N", 0.6667, 0.6667, 0.4645], ["N", 0.8333, 1.0, 0.4645], ["N", 0.6667, 0.1667, 0.4645], ["N", 0.8333, 0.5, 0.4645], ["N", 0.0, 0.8333, 0.4645], ["N", 1.0, 0.3333, 0.4645], ["Ga", 0.1667, 0.6667, 0.4236], ["Ga", 0.3333, 1.0, 0.4236], ["Ga", 0.1667, 0.1667, 0.4236], ["Ga", 0.3333, 0.5, 0.4236], ["Ga", 0.5, 0.8333, 0.4236], ["Ga", 0.5, 0.3333, 0.4236], ["Ga", 0.6667, 0.6667, 0.4236], ["Ga", 0.8333, 1.0, 0.4236], ["Ga", 0.6667, 0.1667, 0.4236], ["Ga", 0.8333, 0.5, 0.4236], ["Ga", 0.0, 0.8333, 0.4236], ["Ga", 1.0, 0.3333, 0.4236], ["N", 0.0, 0.5, 0.4102], ["N", 0.1667, 0.8333, 0.4102], ["N", 0.0, 0.0, 0.4102], ["N", 0.1667, 0.3333, 0.4102], ["N", 0.3333, 0.6667, 0.4102], ["N", 0.3333, 0.1667, 0.4102], ["N", 0.5, 0.5, 0.4102], ["N", 0.6667, 0.8333, 0.4102], ["N", 0.5, 0.0, 0.4102], ["N", 0.6667, 0.3333, 0.4102], ["N", 0.8333, 0.6667, 0.4102], ["N", 0.8333, 0.1667, 0.4102], ["Ga", 0.0, 0.5, 0.3693], ["Ga", 0.1667, 0.8333, 0.3693], ["Ga", 0.0, 0.0, 0.3693], ["Ga", 0.1667, 0.3333, 0.3693], ["Ga", 0.3333, 0.6667, 0.3693], ["Ga", 0.3333, 0.1667, 0.3693], ["Ga", 0.5, 0.5, 0.3693], ["Ga", 0.6667, 0.8333, 0.3693], ["Ga", 0.5, 0.0, 0.3693], ["Ga", 0.6667, 0.3333, 0.3693], ["Ga", 0.8333, 0.6667, 0.3693], ["Ga", 0.8333, 0.1667, 0.3693], ["N", 0.1667, 0.6667, 0.3559], ["N", 0.3333, 1.0, 0.3559], ["N", 0.1667, 0.1667, 0.3559], ["N", 0.3333, 0.5, 0.3559], ["N", 0.5, 0.8333, 0.3559], ["N", 0.5, 0.3333, 0.3559], ["N", 0.6667, 0.6667, 0.3559], ["N", 0.8333, 1.0, 0.3559], ["N", 0.6667, 0.1667, 0.3559], ["N", 0.8333, 0.5, 0.3559], ["N", 0.0, 0.8333, 0.3559], ["N", 1.0, 0.3333, 0.3559], ["H", 0.3333, 1.0, 0.3346], ["H", 0.1667, 0.1667, 0.3346], ["H", 0.3333, 0.5, 0.3346], ["H", 0.5, 0.8333, 0.3346], ["H", 0.6667, 0.6667, 0.3346], ["H", 0.6667, 0.1667, 0.3346], ["H", 0.8333, 0.5, 0.3346], ["H", 0.0, 0.8333, 0.3346], ["H", 1.0, 0.3333, 0.3346], ["Ga", 0.0152, 0.5145, 0.9992], ["Ga", 0.1622, 0.8506, 0.9995], ["Ga", 0.9639, 0.9855, 0.0009], ["Ga", 0.1562, 0.322, 0.9997], ["Ga", 0.3049, 0.658, 0.0001], ["Ga", 0.3263, 0.1741, 0.0006], ["Ga", 0.4941, 0.5177, 0.9993], ["Ga", 0.6788, 0.8443, 0.9983], ["Ga", 0.4978, 0.9919, 0.0002], ["Ga", 0.6489, 0.3245, 0.0004], ["Ga", 0.829, 0.6582, 0.9978], ["Ga", 0.831, 0.1841, 0.0015], ["N", 0.1612, 0.6854, 0.016], ["N", 0.3357, 0.0081, 0.0123], ["N", 0.1484, 0.1528, 0.0133], ["N", 0.3195, 0.4968, 0.0126], ["N", 0.4935, 0.8201, 0.0112], ["N", 0.4915, 0.3455, 0.0131], ["N", 0.6689, 0.6708, 0.0122], ["N", 0.8218, 0.0141, 0.0164], ["N", 0.6562, 0.1638, 0.0143], ["N", 0.8307, 0.4924, 0.0109], ["N", 0.9868, 0.8299, 0.0128], ["N", 0.0032, 0.3435, 0.0137], ["Ga", 0.1661, 0.6688, 0.0555], ["Ga", 0.3338, 0.0006, 0.0539], ["Ga", 0.164, 0.1646, 0.0542], ["Ga", 0.3317, 0.4993, 0.054], ["Ga", 0.4998, 0.8313, 0.0534], ["Ga", 0.499, 0.3352, 0.0541], ["Ga", 0.6675, 0.6673, 0.0537], ["Ga", 0.8322, 0.0016, 0.0557], ["Ga", 0.6656, 0.1659, 0.0547], ["Ga", 0.8336, 0.4991, 0.0533], ["Ga", 0.9986, 0.8324, 0.0541], ["Ga", 0.0007, 0.3346, 0.0545], ["N", 0.0, 0.5, 0.0677], ["N", 0.1667, 0.8333, 0.0677], ["N", 0.0, 0.0, 0.0677], ["N", 0.1667, 0.3333, 0.0677], ["N", 0.3333, 0.6667, 0.0677], ["N", 0.3333, 0.1667, 0.0677], ["N", 0.5, 0.5, 0.0677], ["N", 0.6667, 0.8333, 0.0677], ["N", 0.5, 0.0, 0.0677], ["N", 0.6667, 0.3333, 0.0677], ["N", 0.8333, 0.6667, 0.0677], ["N", 0.8333, 0.1667, 0.0677], ["Ga", 0.0, 0.5, 0.1086], ["Ga", 0.1667, 0.8333, 0.1086], ["Ga", 0.0, 0.0, 0.1086], ["Ga", 0.1667, 0.3333, 0.1086], ["Ga", 0.3333, 0.6667, 0.1086], ["Ga", 0.3333, 0.1667, 0.1086], ["Ga", 0.5, 0.5, 0.1086], ["Ga", 0.6667, 0.8333, 0.1086], ["Ga", 0.5, 0.0, 0.1086], ["Ga", 0.6667, 0.3333, 0.1086], ["Ga", 0.8333, 0.6667, 0.1086], ["Ga", 0.8333, 0.1667, 0.1086], ["N", 0.1667, 0.6667, 0.1219], ["N", 0.3333, 1.0, 0.1219], ["N", 0.1667, 0.1667, 0.1219], ["N", 0.3333, 0.5, 0.1219], ["N", 0.5, 0.8333, 0.1219], ["N", 0.5, 0.3333, 0.1219], ["N", 0.6667, 0.6667, 0.1219], ["N", 0.8333, 1.0, 0.1219], ["N", 0.6667, 0.1667, 0.1219], ["N", 0.8333, 0.5, 0.1219], ["N", 0.0, 0.8333, 0.1219], ["N", 1.0, 0.3333, 0.1219], ["Ga", 0.1667, 0.6667, 0.1629], ["Ga", 0.3333, 1.0, 0.1629], ["Ga", 0.1667, 0.1667, 0.1629], ["Ga", 0.3333, 0.5, 0.1629], ["Ga", 0.5, 0.8333, 0.1629], ["Ga", 0.5, 0.3333, 0.1629], ["Ga", 0.6667, 0.6667, 0.1629], ["Ga", 0.8333, 1.0, 0.1629], ["Ga", 0.6667, 0.1667, 0.1629], ["Ga", 0.8333, 0.5, 0.1629], ["Ga", 0.0, 0.8333, 0.1629], ["Ga", 1.0, 0.3333, 0.1629], ["N", 0.0, 0.5, 0.1762], ["N", 0.1667, 0.8333, 0.1762], ["N", 0.0, 0.0, 0.1762], ["N", 0.1667, 0.3333, 0.1762], ["N", 0.3333, 0.6667, 0.1762], ["N", 0.3333, 0.1667, 0.1762], ["N", 0.5, 0.5, 0.1762], ["N", 0.6667, 0.8333, 0.1762], ["N", 0.5, 0.0, 0.1762], ["N", 0.6667, 0.3333, 0.1762], ["N", 0.8333, 0.6667, 0.1762], ["N", 0.8333, 0.1667, 0.1762], ["Ga", 0.0, 0.5, 0.2171], ["Ga", 0.1667, 0.8333, 0.2171], ["Ga", 0.0, 0.0, 0.2171], ["Ga", 0.1667, 0.3333, 0.2171], ["Ga", 0.3333, 0.6667, 0.2171], ["Ga", 0.3333, 0.1667, 0.2171], ["Ga", 0.5, 0.5, 0.2171], ["Ga", 0.6667, 0.8333, 0.2171], ["Ga", 0.5, 0.0, 0.2171], ["Ga", 0.6667, 0.3333, 0.2171], ["Ga", 0.8333, 0.6667, 0.2171], ["Ga", 0.8333, 0.1667, 0.2171], ["N", 0.1667, 0.6667, 0.2305], ["N", 0.3333, 1.0, 0.2305], ["N", 0.1667, 0.1667, 0.2305], ["N", 0.3333, 0.5, 0.2305], ["N", 0.5, 0.8333, 0.2305], ["N", 0.5, 0.3333, 0.2305], ["N", 0.6667, 0.6667, 0.2305], ["N", 0.8333, 1.0, 0.2305], ["N", 0.6667, 0.1667, 0.2305], ["N", 0.8333, 0.5, 0.2305], ["N", 0.0, 0.8333, 0.2305], ["N", 1.0, 0.3333, 0.2305], ["H", 0.3333, 1.0, 0.2518], ["H", 0.1667, 0.1667, 0.2518], ["H", 0.3333, 0.5, 0.2518], ["H", 0.5, 0.8333, 0.2518], ["H", 0.6667, 0.6667, 0.2518], ["H", 0.6667, 0.1667, 0.2518], ["H", 0.8333, 0.5, 0.2518], ["H", 0.0, 0.8333, 0.2518], ["H", 1.0, 0.3333, 0.2518], ["Sm", 0.0363, 0.374, 0.9379], ["Sm", 0.4837, 0.9462, 0.8827], ["O", 0.3864, 0.6961, 0.6828], ["O", 0.6973, 0.3936, 0.6827], ["Sm", 0.7149, 0.3893, 0.9311], ["O", 0.8406, 0.1324, 0.736], ["O", 0.3349, 0.1878, 0.6694], ["O", 0.1641, 0.9352, 0.802], ["Sm", 0.3571, 0.3734, 0.9354], ["Sm", 0.2151, 0.6773, 0.6546], ["Sm", 0.242, 0.8225, 0.8267], ["O", 0.2934, 0.3315, 0.8447], ["Sm", 0.4257, 0.9051, 0.7074], ["Sm", 0.2407, 0.4765, 0.8208], ["Sm", 0.075, 0.8989, 0.7109], ["N", 0.9412, 0.4845, 0.9105], ["N", 0.7502, 0.1979, 0.7975], ["O", 0.5766, 0.4629, 0.916], ["Sm", 0.7313, 0.2575, 0.7142], ["O", 0.5326, 0.5021, 0.7415], ["O", 0.9262, 0.6997, 0.6823], ["O", 0.8301, 0.622, 0.9577], ["N", 0.7006, 0.3703, 0.8478], ["O", 0.1981, 0.5335, 0.7413], ["Sm", 0.0742, 0.2088, 0.749], ["Sr", 0.9262, 0.4528, 0.7929], ["N", 0.6016, 0.1522, 0.9098], ["N", 0.2371, 0.1533, 0.9065], ["Sr", 0.4709, 0.3024, 0.8729], ["N", 0.1567, 0.5891, 0.9646], ["Sm", 0.8157, 0.2882, 0.8733], ["O", 0.968, 0.9992, 0.6862], ["Sm", 0.7302, 0.5904, 0.7092], ["Sr", 0.0847, 0.2189, 0.6614], ["O", 0.9512, 0.8615, 0.9102], ["N", 0.8372, 0.4641, 0.7382], ["N", 0.0627, 0.663, 0.6192], ["N", 0.7889, 0.6406, 0.7985], ["N", 0.8193, 0.9077, 0.9653], ["Sm", 0.7128, 0.0491, 0.9385], ["O", 0.1685, 0.6239, 0.804], ["Sm", 0.0523, 0.5838, 0.7203], ["Sm", 0.8693, 0.1004, 0.8167], ["Sm", 0.1969, 0.1516, 0.8128], ["N", 0.1944, 0.092, 0.7395], ["N", 0.02, 0.0498, 0.8535], ["O", 0.2184, 0.3282, 0.7113], ["Sm", 0.1372, 0.5859, 0.8791], ["O", 0.7042, 0.7392, 0.8576], ["O", 0.4902, 0.5819, 0.9607], ["Sm", 0.6761, 0.0474, 0.6436], ["Sm", 0.9622, 0.8377, 0.7781], ["N", 0.8407, 0.7986, 0.7372], ["O", 0.4951, 0.4859, 0.684], ["Sm", 0.5669, 0.7895, 0.8324], ["O", 0.4781, 0.0041, 0.625], ["O", 0.4205, 0.2006, 0.7993], ["O", 0.7885, 0.6407, 0.6271], ["Sm", 0.7058, 0.7107, 0.9366], ["Sm", 0.3809, 0.5549, 0.7162], ["Sm", 0.8061, 0.6173, 0.8435], ["Sm", 0.3182, 0.715, 0.7682], ["O", 0.0474, 0.0006, 0.6259], ["N", 0.0394, 0.384, 0.8537], ["O", 0.3466, 0.6522, 0.624], ["N", 0.5246, 0.8024, 0.7404], ["O", 0.5834, 0.2679, 0.9644], ["N", 0.2453, 0.4805, 0.9115], ["Sm", 0.0487, 0.6986, 0.9368], ["Sm", 0.0768, 0.0518, 0.9415], ["O", 0.7017, 0.9004, 0.7961], ["O", 0.1417, 0.2803, 0.9612], ["O", 0.6464, 0.0349, 0.6881], ["N", 0.6828, 0.0196, 0.8549], ["O", 0.3601, 0.7381, 0.8543], ["Sr", 0.6211, 0.3913, 0.7738], ["Sm", 0.6302, 0.7027, 0.7692], ["O", 0.4983, 0.9579, 0.9613], ["O", 0.6791, 0.8509, 0.6272], ["O", 0.4681, 0.4704, 0.624], ["O", 0.1551, 0.8965, 0.9608], ["Sm", 0.1296, 0.2629, 0.8779], ["N", 0.8867, 0.1973, 0.6298], ["Sm", 0.3242, 0.024, 0.765], ["O", 0.245, 0.864, 0.6791], ["Sm", 0.6413, 0.0263, 0.7661], ["O", 0.992, 0.046, 0.7873], ["O", 0.3611, 0.018, 0.8569], ["O", 0.6046, 0.8342, 0.9156], ["Sm", 0.5132, 0.6537, 0.6512], ["O", 0.0587, 0.7325, 0.8573], ["Sm", 0.5668, 0.1511, 0.8235], ["Sm", 0.408, 0.076, 0.9418], ["Sr", 0.2639, 0.9983, 0.64], ["O", 0.8385, 0.2357, 0.9636], ["Sm", 0.87, 0.834, 0.6515], ["O", 0.6942, 0.7567, 0.6808], ["N", 0.2045, 0.8104, 0.7401], ["O", 0.6822, 0.3394, 0.6257], ["O", 0.922, 0.1468, 0.91], ["Sm", 0.8734, 0.5137, 0.6496], ["Sm", 0.3638, 0.6853, 0.9354], ["Sm", 0.7679, 0.9269, 0.7113], ["O", 0.4418, 0.6328, 0.7989], ["Sm", 0.3674, 0.2562, 0.7128], ["O", 0.4329, 0.9289, 0.7952], ["Sm", 0.1301, 0.9541, 0.8774], ["Sm", 0.8214, 0.9438, 0.8802], ["N", 0.5221, 0.1238, 0.7358], ["Sm", 0.528, 0.3569, 0.6523], ["O", 0.2688, 0.7948, 0.9117], ["O", 0.1461, 0.3119, 0.7913], ["O", 0.3086, 0.1814, 0.9623], ["O", 0.0415, 0.5077, 0.6763]]}, "structure_after_r2scan": {"lattice_angstrom": [[9.567, 5.524, 0.0], [-9.567, 5.524, 0.0], [0.0, 0.0, 47.844]], "sites_fractional": [["Ga", 0.0138, 0.5204, 0.5863], ["Ga", 0.1411, 0.8005, 0.5874], ["Ga", 0.0059, 0.9985, 0.5879], ["Ga", 0.1674, 0.3394, 0.5803], ["Ga", 0.3417, 0.6689, 0.5846], ["Ga", 0.3335, 0.1666, 0.5776], ["Ga", 0.4964, 0.497, 0.5858], ["Ga", 0.6758, 0.8438, 0.5862], ["Ga", 0.4949, 0.9928, 0.5861], ["Ga", 0.6712, 0.3216, 0.586], ["Ga", 0.8189, 0.6503, 0.5891], ["Ga", 0.8566, 0.1854, 0.5894], ["N", 0.1802, 0.6693, 0.5693], ["N", 0.3202, 0.9903, 0.5747], ["N", 0.1672, 0.1703, 0.5723], ["N", 0.3355, 0.4991, 0.5708], ["N", 0.5065, 0.8356, 0.5717], ["N", 0.5053, 0.3313, 0.5727], ["N", 0.6628, 0.6665, 0.5735], ["N", 0.847, 0.0109, 0.5738], ["N", 0.6697, 0.1568, 0.573], ["N", 0.832, 0.4947, 0.5732], ["N", 0.9878, 0.8226, 0.5737], ["N", 0.0077, 0.3486, 0.5713], ["Ga", 0.1681, 0.6665, 0.5305], ["Ga", 0.3314, 0.9949, 0.5322], ["Ga", 0.1639, 0.1658, 0.5307], ["Ga", 0.3344, 0.5015, 0.5308], ["Ga", 0.5012, 0.8334, 0.5319], ["Ga", 0.5038, 0.336, 0.5313], ["Ga", 0.6675, 0.6679, 0.5329], ["Ga", 0.8349, 0.0021, 0.5332], ["Ga", 0.6677, 0.1648, 0.5328], ["Ga", 0.8335, 0.5001, 0.5326], ["Ga", 0.9975, 0.8311, 0.5331], ["Ga", 0.9985, 0.3349, 0.5313], ["N", 0.0, 0.5, 0.5188], ["N", 0.1667, 0.8333, 0.5188], ["N", 0.0, 0.0, 0.5188], ["N", 0.1667, 0.3333, 0.5188], ["N", 0.3333, 0.6667, 0.5188], ["N", 0.3333, 0.1667, 0.5188], ["N", 0.5, 0.5, 0.5188], ["N", 0.6667, 0.8333, 0.5188], ["N", 0.5, 0.0, 0.5188], ["N", 0.6667, 0.3333, 0.5188], ["N", 0.8333, 0.6667, 0.5188], ["N", 0.8333, 0.1667, 0.5188], ["Ga", 0.0, 0.5, 0.4779], ["Ga", 0.1667, 0.8333, 0.4779], ["Ga", 0.0, 0.0, 0.4779], ["Ga", 0.1667, 0.3333, 0.4779], ["Ga", 0.3333, 0.6667, 0.4779], ["Ga", 0.3333, 0.1667, 0.4779], ["Ga", 0.5, 0.5, 0.4779], ["Ga", 0.6667, 0.8333, 0.4779], ["Ga", 0.5, 0.0, 0.4779], ["Ga", 0.6667, 0.3333, 0.4779], ["Ga", 0.8333, 0.6667, 0.4779], ["Ga", 0.8333, 0.1667, 0.4779], ["N", 0.1667, 0.6667, 0.4645], ["N", 0.3333, 1.0, 0.4645], ["N", 0.1667, 0.1667, 0.4645], ["N", 0.3333, 0.5, 0.4645], ["N", 0.5, 0.8333, 0.4645], ["N", 0.5, 0.3333, 0.4645], ["N", 0.6667, 0.6667, 0.4645], ["N", 0.8333, 1.0, 0.4645], ["N", 0.6667, 0.1667, 0.4645], ["N", 0.8333, 0.5, 0.4645], ["N", 0.0, 0.8333, 0.4645], ["N", 1.0, 0.3333, 0.4645], ["Ga", 0.1667, 0.6667, 0.4236], ["Ga", 0.3333, 1.0, 0.4236], ["Ga", 0.1667, 0.1667, 0.4236], ["Ga", 0.3333, 0.5, 0.4236], ["Ga", 0.5, 0.8333, 0.4236], ["Ga", 0.5, 0.3333, 0.4236], ["Ga", 0.6667, 0.6667, 0.4236], ["Ga", 0.8333, 1.0, 0.4236], ["Ga", 0.6667, 0.1667, 0.4236], ["Ga", 0.8333, 0.5, 0.4236], ["Ga", 0.0, 0.8333, 0.4236], ["Ga", 1.0, 0.3333, 0.4236], ["N", 0.0, 0.5, 0.4102], ["N", 0.1667, 0.8333, 0.4102], ["N", 0.0, 0.0, 0.4102], ["N", 0.1667, 0.3333, 0.4102], ["N", 0.3333, 0.6667, 0.4102], ["N", 0.3333, 0.1667, 0.4102], ["N", 0.5, 0.5, 0.4102], ["N", 0.6667, 0.8333, 0.4102], ["N", 0.5, 0.0, 0.4102], ["N", 0.6667, 0.3333, 0.4102], ["N", 0.8333, 0.6667, 0.4102], ["N", 0.8333, 0.1667, 0.4102], ["Ga", 0.0, 0.5, 0.3693], ["Ga", 0.1667, 0.8333, 0.3693], ["Ga", 0.0, 0.0, 0.3693], ["Ga", 0.1667, 0.3333, 0.3693], ["Ga", 0.3333, 0.6667, 0.3693], ["Ga", 0.3333, 0.1667, 0.3693], ["Ga", 0.5, 0.5, 0.3693], ["Ga", 0.6667, 0.8333, 0.3693], ["Ga", 0.5, 0.0, 0.3693], ["Ga", 0.6667, 0.3333, 0.3693], ["Ga", 0.8333, 0.6667, 0.3693], ["Ga", 0.8333, 0.1667, 0.3693], ["N", 0.1667, 0.6667, 0.3559], ["N", 0.3333, 1.0, 0.3559], ["N", 0.1667, 0.1667, 0.3559], ["N", 0.3333, 0.5, 0.3559], ["N", 0.5, 0.8333, 0.3559], ["N", 0.5, 0.3333, 0.3559], ["N", 0.6667, 0.6667, 0.3559], ["N", 0.8333, 1.0, 0.3559], ["N", 0.6667, 0.1667, 0.3559], ["N", 0.8333, 0.5, 0.3559], ["N", 0.0, 0.8333, 0.3559], ["N", 1.0, 0.3333, 0.3559], ["H", 0.3333, 1.0, 0.3346], ["H", 0.1667, 0.1667, 0.3346], ["H", 0.3333, 0.5, 0.3346], ["H", 0.5, 0.8333, 0.3346], ["H", 0.6667, 0.6667, 0.3346], ["H", 0.6667, 0.1667, 0.3346], ["H", 0.8333, 0.5, 0.3346], ["H", 0.0, 0.8333, 0.3346], ["H", 1.0, 0.3333, 0.3346], ["Ga", 0.0203, 0.5144, 0.9996], ["Ga", 0.1673, 0.8488, 0.0006], ["Ga", 0.967, 0.9845, 0.0015], ["Ga", 0.1634, 0.3223, 0.0014], ["Ga", 0.3083, 0.6573, 0.0007], ["Ga", 0.33, 0.1705, 0.002], ["Ga", 0.5012, 0.5196, 0.0007], ["Ga", 0.6836, 0.8425, 0.9985], ["Ga", 0.5029, 0.9909, 0.001], ["Ga", 0.6518, 0.324, 0.0009], ["Ga", 0.8351, 0.6592, 0.9984], ["Ga", 0.8358, 0.187, 0.0023], ["N", 0.1642, 0.6844, 0.0168], ["N", 0.3413, 0.0064, 0.0134], ["N", 0.1517, 0.1507, 0.0143], ["N", 0.3258, 0.4979, 0.0135], ["N", 0.4973, 0.8187, 0.012], ["N", 0.4949, 0.3453, 0.0138], ["N", 0.6756, 0.6721, 0.0132], ["N", 0.8247, 0.015, 0.0166], ["N", 0.66, 0.1639, 0.0148], ["N", 0.8341, 0.4914, 0.0115], ["N", 0.9919, 0.8302, 0.0135], ["N", 0.0089, 0.344, 0.0144], ["Ga", 0.1663, 0.6687, 0.0558], ["Ga", 0.3345, 0.0003, 0.0542], ["Ga", 0.1641, 0.164, 0.0545], ["Ga", 0.3325, 0.4996, 0.0543], ["Ga", 0.5002, 0.8307, 0.0534], ["Ga", 0.4995, 0.3354, 0.0543], ["Ga", 0.6686, 0.6677, 0.054], ["Ga", 0.8322, 0.0018, 0.0557], ["Ga", 0.6657, 0.1658, 0.0549], ["Ga", 0.8341, 0.499, 0.0532], ["Ga", 0.999, 0.8324, 0.0542], ["Ga", 0.0014, 0.3349, 0.0547], ["N", 0.0, 0.5, 0.0677], ["N", 0.1667, 0.8333, 0.0677], ["N", 0.0, 0.0, 0.0677], ["N", 0.1667, 0.3333, 0.0677], ["N", 0.3333, 0.6667, 0.0677], ["N", 0.3333, 0.1667, 0.0677], ["N", 0.5, 0.5, 0.0677], ["N", 0.6667, 0.8333, 0.0677], ["N", 0.5, 0.0, 0.0677], ["N", 0.6667, 0.3333, 0.0677], ["N", 0.8333, 0.6667, 0.0677], ["N", 0.8333, 0.1667, 0.0677], ["Ga", 0.0, 0.5, 0.1086], ["Ga", 0.1667, 0.8333, 0.1086], ["Ga", 0.0, 0.0, 0.1086], ["Ga", 0.1667, 0.3333, 0.1086], ["Ga", 0.3333, 0.6667, 0.1086], ["Ga", 0.3333, 0.1667, 0.1086], ["Ga", 0.5, 0.5, 0.1086], ["Ga", 0.6667, 0.8333, 0.1086], ["Ga", 0.5, 0.0, 0.1086], ["Ga", 0.6667, 0.3333, 0.1086], ["Ga", 0.8333, 0.6667, 0.1086], ["Ga", 0.8333, 0.1667, 0.1086], ["N", 0.1667, 0.6667, 0.1219], ["N", 0.3333, 1.0, 0.1219], ["N", 0.1667, 0.1667, 0.1219], ["N", 0.3333, 0.5, 0.1219], ["N", 0.5, 0.8333, 0.1219], ["N", 0.5, 0.3333, 0.1219], ["N", 0.6667, 0.6667, 0.1219], ["N", 0.8333, 1.0, 0.1219], ["N", 0.6667, 0.1667, 0.1219], ["N", 0.8333, 0.5, 0.1219], ["N", 0.0, 0.8333, 0.1219], ["N", 1.0, 0.3333, 0.1219], ["Ga", 0.1667, 0.6667, 0.1629], ["Ga", 0.3333, 1.0, 0.1629], ["Ga", 0.1667, 0.1667, 0.1629], ["Ga", 0.3333, 0.5, 0.1629], ["Ga", 0.5, 0.8333, 0.1629], ["Ga", 0.5, 0.3333, 0.1629], ["Ga", 0.6667, 0.6667, 0.1629], ["Ga", 0.8333, 1.0, 0.1629], ["Ga", 0.6667, 0.1667, 0.1629], ["Ga", 0.8333, 0.5, 0.1629], ["Ga", 0.0, 0.8333, 0.1629], ["Ga", 1.0, 0.3333, 0.1629], ["N", 0.0, 0.5, 0.1762], ["N", 0.1667, 0.8333, 0.1762], ["N", 0.0, 0.0, 0.1762], ["N", 0.1667, 0.3333, 0.1762], ["N", 0.3333, 0.6667, 0.1762], ["N", 0.3333, 0.1667, 0.1762], ["N", 0.5, 0.5, 0.1762], ["N", 0.6667, 0.8333, 0.1762], ["N", 0.5, 0.0, 0.1762], ["N", 0.6667, 0.3333, 0.1762], ["N", 0.8333, 0.6667, 0.1762], ["N", 0.8333, 0.1667, 0.1762], ["Ga", 0.0, 0.5, 0.2171], ["Ga", 0.1667, 0.8333, 0.2171], ["Ga", 0.0, 0.0, 0.2171], ["Ga", 0.1667, 0.3333, 0.2171], ["Ga", 0.3333, 0.6667, 0.2171], ["Ga", 0.3333, 0.1667, 0.2171], ["Ga", 0.5, 0.5, 0.2171], ["Ga", 0.6667, 0.8333, 0.2171], ["Ga", 0.5, 0.0, 0.2171], ["Ga", 0.6667, 0.3333, 0.2171], ["Ga", 0.8333, 0.6667, 0.2171], ["Ga", 0.8333, 0.1667, 0.2171], ["N", 0.1667, 0.6667, 0.2305], ["N", 0.3333, 1.0, 0.2305], ["N", 0.1667, 0.1667, 0.2305], ["N", 0.3333, 0.5, 0.2305], ["N", 0.5, 0.8333, 0.2305], ["N", 0.5, 0.3333, 0.2305], ["N", 0.6667, 0.6667, 0.2305], ["N", 0.8333, 1.0, 0.2305], ["N", 0.6667, 0.1667, 0.2305], ["N", 0.8333, 0.5, 0.2305], ["N", 0.0, 0.8333, 0.2305], ["N", 1.0, 0.3333, 0.2305], ["H", 0.3333, 1.0, 0.2518], ["H", 0.1667, 0.1667, 0.2518], ["H", 0.3333, 0.5, 0.2518], ["H", 0.5, 0.8333, 0.2518], ["H", 0.6667, 0.6667, 0.2518], ["H", 0.6667, 0.1667, 0.2518], ["H", 0.8333, 0.5, 0.2518], ["H", 0.0, 0.8333, 0.2518], ["H", 1.0, 0.3333, 0.2518], ["Sm", 0.0548, 0.3797, 0.9395], ["Sm", 0.5108, 0.9424, 0.8834], ["O", 0.4112, 0.7043, 0.68], ["O", 0.7192, 0.3806, 0.68], ["Sm", 0.7327, 0.3812, 0.933], ["O", 0.8745, 0.1394, 0.7344], ["O", 0.3545, 0.2024, 0.6677], ["O", 0.1865, 0.9359, 0.8019], ["Sm", 0.3795, 0.3732, 0.9386], ["Sm", 0.2297, 0.6872, 0.653], ["Sm", 0.2684, 0.8227, 0.8265], ["O", 0.3263, 0.3351, 0.8463], ["Sm", 0.4489, 0.9087, 0.7064], ["Sm", 0.2709, 0.4869, 0.8239], ["Sm", 0.1075, 0.9057, 0.7119], ["N", 0.9591, 0.4853, 0.9107], ["N", 0.7802, 0.2078, 0.7963], ["O", 0.5996, 0.4693, 0.9167], ["Sm", 0.7609, 0.2541, 0.7133], ["O", 0.5528, 0.4852, 0.7402], ["O", 0.9683, 0.6866, 0.6835], ["O", 0.8416, 0.6219, 0.9595], ["N", 0.717, 0.3658, 0.8504], ["O", 0.1983, 0.5075, 0.7429], ["Sm", 0.1063, 0.2313, 0.7482], ["Sr", 0.9788, 0.4421, 0.7839], ["N", 0.6267, 0.1534, 0.9109], ["N", 0.2667, 0.1516, 0.9085], ["Sr", 0.4971, 0.3068, 0.8748], ["N", 0.1716, 0.59, 0.9666], ["Sm", 0.8354, 0.2844, 0.8749], ["O", 0.0037, 0.9977, 0.6832], ["Sm", 0.7586, 0.5859, 0.7083], ["Sr", 0.1261, 0.2307, 0.6628], ["O", 0.9719, 0.8502, 0.9121], ["N", 0.8656, 0.4677, 0.7373], ["N", 0.055, 0.6592, 0.6183], ["N", 0.7955, 0.6378, 0.7997], ["N", 0.8302, 0.9075, 0.9667], ["Sm", 0.7301, 0.047, 0.9405], ["O", 0.1873, 0.6227, 0.8041], ["Sm", 0.0749, 0.5845, 0.7166], ["Sm", 0.9157, 0.1273, 0.8173], ["Sm", 0.2287, 0.1569, 0.8133], ["N", 0.2272, 0.1032, 0.7399], ["N", 0.0523, 0.0512, 0.854], ["O", 0.2437, 0.329, 0.7081], ["Sm", 0.1588, 0.5865, 0.8797], ["O", 0.728, 0.7298, 0.8619], ["O", 0.5085, 0.587, 0.9626], ["Sm", 0.6865, 0.0648, 0.641], ["Sm", 0.9738, 0.8436, 0.7803], ["N", 0.8708, 0.7987, 0.7357], ["O", 0.5272, 0.4987, 0.6829], ["Sm", 0.6042, 0.7872, 0.8321], ["O", 0.4687, 0.9756, 0.6239], ["O", 0.4518, 0.2087, 0.799], ["O", 0.7584, 0.6073, 0.6264], ["Sm", 0.7162, 0.7016, 0.9338], ["Sm", 0.4045, 0.5574, 0.7137], ["Sm", 0.8334, 0.6104, 0.8449], ["Sm", 0.3414, 0.7093, 0.7674], ["O", 0.0675, 0.0036, 0.6236], ["N", 0.0635, 0.3804, 0.8557], ["O", 0.3571, 0.6562, 0.6217], ["N", 0.5469, 0.7942, 0.7383], ["O", 0.5807, 0.2639, 0.9656], ["N", 0.268, 0.4823, 0.9134], ["Sm", 0.0542, 0.706, 0.9348], ["Sm", 0.0843, 0.0518, 0.9431], ["O", 0.7445, 0.9024, 0.7951], ["O", 0.1568, 0.2816, 0.9637], ["O", 0.6765, 0.0399, 0.6859], ["N", 0.7147, 0.0235, 0.8553], ["O", 0.3865, 0.7305, 0.854], ["Sr", 0.6619, 0.3953, 0.7752], ["Sm", 0.6493, 0.6897, 0.7683], ["O", 0.5089, 0.9515, 0.9628], ["O", 0.6928, 0.8708, 0.6243], ["O", 0.447, 0.4577, 0.6222], ["O", 0.1679, 0.8932, 0.9628], ["Sm", 0.1607, 0.2665, 0.8803], ["N", 0.9067, 0.2472, 0.627], ["Sm", 0.3547, 0.029, 0.7651], ["O", 0.2657, 0.8797, 0.6777], ["Sm", 0.6751, 0.0248, 0.7661], ["O", 0.0288, 0.0642, 0.7862], ["O", 0.3879, 0.0231, 0.8571], ["O", 0.614, 0.8346, 0.9157], ["Sm", 0.5426, 0.6662, 0.6478], ["O", 0.0811, 0.729, 0.8579], ["Sm", 0.5948, 0.1557, 0.8242], ["Sm", 0.4079, 0.0643, 0.9412], ["Sr", 0.2869, 0.0154, 0.6394], ["O", 0.8444, 0.2472, 0.965], ["Sm", 0.9169, 0.8081, 0.6508], ["O", 0.7349, 0.7579, 0.6769], ["N", 0.2435, 0.8124, 0.7382], ["O", 0.6671, 0.29, 0.6237], ["O", 0.9515, 0.14, 0.9138], ["Sm", 0.888, 0.4511, 0.6461], ["Sm", 0.3828, 0.6939, 0.9379], ["Sm", 0.8003, 0.929, 0.7084], ["O", 0.4669, 0.6315, 0.7982], ["Sm", 0.4102, 0.2643, 0.7131], ["O", 0.4649, 0.9274, 0.795], ["Sm", 0.1646, 0.954, 0.8783], ["Sm", 0.8512, 0.9459, 0.8808], ["N", 0.5486, 0.1282, 0.734], ["Sm", 0.5502, 0.3712, 0.6491], ["O", 0.2892, 0.8121, 0.9125], ["O", 0.1387, 0.3211, 0.7947], ["O", 0.3106, 0.171, 0.9643], ["O", 0.0696, 0.484, 0.6734]]}, "definitions": "The barrier for holes is the channel's valence edge less the insulator's, and that for electrons is the insulator's conduction edge less the channel's. By our own rule, the glass's valence edge passes over one filled level for every 20 anions, which in oxides usually puts it 0.2 to 0.7 eV under the highest, and with nitrogen can put it further. Its conduction edge passes over up to as many empty levels that are spread over fewer than ten atoms.", "notes_on_the_results": {"caveats": ["Half or more of this design's stacks partly crystallised, so its mean barriers aren't those of a wholly amorphous insulator."]}, "run_times": ["r²SCAN and HSE06 on the channel's crystal in our DFT code (4 atoms): 11 s on 16 vCPUs (Intel Xeon).", "melt, quench and vibrations of the glass with PET-MAD, 6 runs (95 atoms): 736 to 1,253 s each on 4 vCPUs (AMD EPYC, Intel Xeon).", "r²SCAN relaxation of the glass in our DFT code, 6 runs (95 atoms): 220 to 1,102 s each on 16 vCPUs (Intel Xeon).", "levels of the glass in our DFT code, once with HSE06 and twice with dielectric-dependent PBE0, 6 runs (95 atoms): 333 to 635 s each on 16 vCPUs (Intel Xeon).", "melt and quench of the insulator on the channel with PET-MAD, 10 runs (282 atoms): 790 to 1,438 s each on 16 vCPUs (AMD EPYC, Intel Xeon).", "r²SCAN relaxation of the stack in our DFT code, 10 runs (372 atoms): 877 to 1,433 s each on 16 vCPUs (Intel Xeon)."]}